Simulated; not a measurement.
{"formula": "WCoNiRu", "space_group": "Pmmm", "property": "electric field gradients and quadrupole couplings", "method": {"name": "r²SCAN", "program": "our DFT code", "known_error": "In our tests on 74 crystals, none a known magnet or with a U, 83 quadrupole couplings lay typically 10% from the measured ones, but small ones can be far off, and in four salts with nearly degenerate d orbitals Fe's Mössbauer splittings were mostly 1.6 to 3 times too large."}, "notes": ["The gradients are for atoms at rest. Vzz is the tensor's principal value of largest size. A coupling is the size of eQVzz/h, for the isotope's tabulated quadrupole moment Q (Stone, IAEA, INDC(NDS)-0833, 2021).", "Spin–orbit coupling is left out, which can move the gradients at and beside W. In our tests it moved some heavy elements' by next to nothing, and Bi's in Bi₂Se₃ by over half.", "The gradient at Ni is less sure than the known error says. In our repeats of gradients over 0.3 × 10²¹ V/m² that passed our other checks, our DFT code's and VASP's sizes differed by over a quarter at 17 of 48 sites of Ni and 12 of 44 of Ir, against 4% of all others.", "We haven't compared a gradient at W with measurement, so the known error doesn't cover it.", "The gradients are those of the magnetic state, whose order, uneven filling of the orbitals or slight distortion can give a site a gradient or an asymmetry that the structure's symmetry forbids. Where it makes a site's atoms differ, the largest is given. An NQR line leaves out the hyperfine field of that order, which would split it.", "The remaining notes are on the crystal's structure and ground state.", "r²SCAN puts the magnetic metals Cr, Fe and Co too low in energy beside many of their compounds, so one that has been made can seem unstable, most of all where that element is among its competing phases.", "r²SCAN can give a metal moments that are too large, or that the real one lacks, and can choose the wrong order."], "caution": "Some of these results are doubtful; see the notes after them.", "values": {"sites": {"W": {"Vzz_1e21_V_per_m2": 2.02, "asymmetry": 0.68}, "Co": {"Vzz_1e21_V_per_m2": 2.39, "asymmetry": 0.58, "Vzz_axis": "along a", "isotope": "59Co", "quadrupole_coupling_size_MHz": 24.3, "highest_NQR_line_MHz": 5.02}, "Ni": {"Vzz_1e21_V_per_m2": 1.33, "asymmetry": 0.37, "isotope": "61Ni", "quadrupole_coupling_size_MHz": 5.2, "highest_NQR_line_MHz": 2.66}, "Ru": {"Vzz_1e21_V_per_m2": -2.11, "asymmetry": 0.59, "isotope": "101Ru", "quadrupole_coupling_size_MHz": 23.4, "highest_NQR_line_MHz": 6.63}}}, "structure": {"cell": {"a": 3.649, "b": 3.682, "c": 3.733}, "sites": [["W", "1a", 0, 0, 0], ["Co", "1d", 0.5, 0, 0.5], ["Ni", "1g", 0, 0.5, 0.5], ["Ru", "1f", 0.5, 0.5, 0]], "relaxed_in": "r²SCAN", "starting_structure": "a calculated one from the Alexandria database"}, "ground_state": {"method": "r²SCAN", "program": "our DFT code", "energy_above_hull_meV_per_atom": 61, "magnetic_order": "antiferromagnetic"}, "notes_on_the_results": {"notes": ["By Löwdin's projections, Co's d orbitals hold 7.75 electrons, and dxy + dx²−y² − (dxz + dyz)/2 − dz² is +0.02, with z along the axis of Vzz. These counts move charge from anions to cations, so they compare only between sites with like neighbours, and to about 0.03 electron. A positive imbalance makes Vzz more positive, but uneven p orbitals, which aren't counted, often outweigh it.", "At W, Ni and Ru, a coarser mesh of k-points may change the gradient by up to a quarter, or by 0.04 × 10²¹ V/m² where it is small."]}, "run_times": {"this_property": ["Our DFT code, r²SCAN single point with electric field gradients, 2 runs (8 atoms, spin-polarised): 55 s (1,728 k-points) and 1.8 min (3,840 k-points) on 16 vCPUs (Intel Xeon).", "Our DFT code, r²SCAN single point (8 atoms, 2,352 k-points, spin-polarised): 1.9 min on 16 vCPUs (Intel Xeon).", "Together these used 72 vCPU-minutes."]}}